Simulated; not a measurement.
{"formula": "RbScPo2", "space_group": "R-3m", "property": "refractive index and optical absorption", "method": {"name": "r²SCAN with spin–orbit coupling, by independent particles, with the shift that would give HSE06's gap without the coupling, and without excitons, local fields or phonons", "program": "dft", "known_error": "In our tests it missed 15 measured gaps of compounds of Tl, Pb or Bi by 0.4 eV on average, mostly too low, and eight refractive indices were 4% too high."}, "notes": ["Each transition is smeared by 0.1 eV, which limits how well an onset is placed.", "The remaining notes are on the crystal's structure and ground state.", "Nearly all the compounds of Po from which the hull is built are copies of like elements' compounds, so a missing competing phase is likelier than usual.", "The ground state's two gaps alone don't show whether spin–orbit coupling has inverted the bands.", "Without spin–orbit coupling, the gap in r²SCAN+rVV10 of a compound of Pb, Bi or Po can be far wider than the real one, as it is in PbTe and Bi₂Te₃.", "With spin–orbit coupling a gap in r²SCAN+rVV10 is usually too narrow, unless the bands are inverted, so it needn't be nearer the real one than the gap without."], "values": {"refractive_index_at_long_wavelengths": 2.97, "electronic_permittivity": 8.82, "refractive_index_at_589_nm": 3.22, "refractive_index_at_589_nm_by_polarisation": {"across c": 3.31, "along c": 3.08}, "birefringence_at_long_wavelengths": 0.429, "birefringence_at_589_nm": 0.235, "abbe_number": null, "onset_of_direct_absorption_at_1_per_μm_eV": 1.12, "onset_above_band_gap_eV": 0.59, "onset_of_direct_absorption_at_10_per_μm_eV": 1.66, "direct_absorption_at_589_nm_per_μm": 23, "efficiency_of_an_ideal_solar_cell_0.5_μm_thick_by_direct_absorption_percent": 10.4}, "structure": {"cell": {"a": 4.409, "c": 25.734}, "sites": [["Rb", "3a", 0, 0, 0], ["Sc", "3b", 0, 0, 0.5], ["Po", "6c", 0, 0, 0.2313]], "relaxed_in": "r²SCAN+rVV10", "starting_structure": "a calculated one, made by putting other elements into a structure from the Materials Project or the Crystallography Open Database, with its cell estimated from like compounds, by learned potentials and a fit to DFT's volumes"}, "ground_state": {"method": "r²SCAN+rVV10", "program": "dft", "energy_above_hull_meV_per_atom": 0, "magnetic_order": "none"}, "notes_on_the_results": {"notes": ["Every transition is moved up by 0.52 eV, which without the coupling would make the least direct gap 1.89 eV, as in HSE06. The coupling narrows r²SCAN's least direct gap by 0.80 eV, to 0.58 eV, which the shift makes 1.09 eV. It narrows r²SCAN's band gap by 0.80 eV, and the same change turns the 1.33 eV in HSE06 into 0.53 eV.", "Some polarisation reaches 1 per μm at 1.10 eV, and at 1.57 eV all of them do, a spread of 0.47 eV. By axis, it is first reached at 1.10 eV across c and 1.57 eV along c.", "Up to 8 eV, the mean ε₂, smoothed by 0.1 eV, has peaks of 6.9 at 2.2 eV, 8.7 at 3.5 eV and 5.5 at 7.2 eV.", "Light of 589 nm lies above the direct gap, so the index there is the real part of a complex one, which we haven't tested and which can change fast with the wavelength. The mean index doesn't rise from 656 nm to 486, where it is 3.40 and 2.89, so it has no Abbe number.", "Sunlight (AM1.5G) offers 65.7 mA/cm² above the band gap of 0.53 eV, of which a film 500 nm thick on a mirror, with no reflection at its front, absorbs 43.1 by direct transitions. With only the radiative loss of a perfect absorber with that gap, a film's efficiency would be 10.4%. With so indirect a gap a real film also absorbs with a phonon's help, as silicon does, and could be far more efficient.", "Without the coupling, by the same functional and shift, absorption would reach 1 per μm at 1.89 eV, which is 0.56 eV above its band gap of 1.33 eV; the spread between polarisations would be 0.48 eV; at 589 nm the absorption would be 13 per μm and the index 3.58; a film's efficiency would be 16.0%."]}, "run_times": {"this_property": ["r²SCAN single point, 2 runs (4 atoms): 5 s (64 k-points) and 6 s (338 k-points) on 4 vCPUs.", "r²SCAN single point with band energies, 2 runs (4 atoms, 196 k-points): 6 s (bands at 8 k-points) and 13 s (bands at 99 k-points) on 4 vCPUs (Intel Xeon).", "HSE06 single point with band energies (4 atoms, 108 k-points, bands at 2 k-points): 49 s on 16 vCPUs (Intel Xeon).", "r²SCAN+SOC single point with band energies (4 atoms, 108 k-points, with a search for the band edges over many further k-points): 16 s on 16 vCPUs (AMD EPYC).", "r²SCAN+SOC ground state and band symmetries (4 atoms, 6×6×6 k-mesh): 24 s on 16 vCPUs (Intel Xeon).", "r²SCAN+SOC single point with independent-particle optics (4 atoms, 256 k-points, 16,384-point k-mesh for the optics, 62 empty bands): 19 min on 32 vCPUs (Intel Xeon).", "r²SCAN single point with independent-particle optics (4 atoms, 256 k-points, 16,384-point k-mesh for the optics, 31 empty bands): 3.5 min on 16 vCPUs (Intel Xeon).", "r²SCAN single point with independent-particle optics (4 atoms, 256 k-points, 31 empty bands, k·p interpolation between the k-points): 6.9 min on 4 vCPUs (Intel Xeon).", "Together these used 12 vCPU-hours."]}}